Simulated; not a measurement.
{"formula": "BaSr2Y2Cu2PtO10", "space_group": "Cm", "property": "magnetic ordering temperature, exchange couplings and magnons", "method": {"name": "r²SCAN+U (U = 3 eV on Cu) fit to collinear orders' energies, with a classical Monte Carlo", "program": "The DFT code and UppASD 6.0.2", "known_error": "Our tests had too few crystals with such spins to give its error."}, "notes": ["These values belong to the calculated collinear order, which may well not be the real one, and another order would have others.", "The couplings are from the energies of collinear orders, with the relaxed crystal held. 21 runs were made, in cells of up to 36 atoms. The k-meshes have 18 to 36 points.", "Without a U, this fit gave KCuF₃ five times its measured temperature, so with spins on Cu its temperatures may be far too high.", "The model leaves out anisotropy, which can hold a collinear order against a small gain.", "The Curie–Weiss temperature is much rougher than an ordering temperature, and can have the wrong sign where couplings compete.", "A coupling's neighbours are the number of such pairs that an atom of its first site has, on average.", "With the same couplings, quantum spins S would have mean-field and Curie–Weiss temperatures (S + 1)/S times as large as these classical ones.", "With a U the couplings and magnons may still be too strong. Classical spins order too low, which can hide that in the temperature.", "An element's sites are numbered as they come in the structure.", "The values leave out spin–orbit coupling.", "The remaining notes are on the crystal's structure and ground state.", "In our tests on ten oxides and oxychlorides of divalent Cu, the gap in r²SCAN with a U missed measured ones by 0.4 eV on average, and was from 1.0 too narrow to 0.4 too wide.", "r²SCAN+U can choose the wrong magnetic order, or give one to a crystal that really has none.", "Where Cu is beyond divalent, the gap and the moments can be false: r²SCAN with a U gave both to LaCuO₃, whose films are paramagnetic metals (Wang et al., arXiv:2504.07369, 2025)."], "caution": "Some of these results are doubtful; see the notes after them.", "values": {"curie_temperature_K": null, "mean_field_temperature_K": null, "curie_weiss_temperature_K": -12, "model_keeps_the_order": false, "magnon_bandwidth_meV": null, "mean_spins_with_what_they_induce_μB": {"Cu1": 1.0, "Cu2": 1.0}, "chief_couplings": [{"pair": "Cu1–Cu2", "distance_Å": 3.14, "neighbours": 1, "spins": "opposed", "J_meV": -1.16}, {"pair": "Cu1–Cu2", "distance_Å": 5.4, "neighbours": 1, "spins": "opposed", "J_meV": -0.76}, {"pair": "Cu1–Cu2", "distance_Å": 6.25, "neighbours": 2, "spins": "opposed", "J_meV": -0.37}, {"pair": "Cu1–Cu1", "distance_Å": 5.69, "neighbours": 2, "spins": "parallel", "J_meV": -0.39}, {"pair": "Cu1–Cu1", "distance_Å": 6.78, "neighbours": 4, "spins": "parallel", "J_meV": 0.03}, {"pair": "Cu2–Cu2", "distance_Å": 5.69, "neighbours": 2, "spins": "parallel", "J_meV": -0.15}, {"pair": "Cu2–Cu2", "distance_Å": 6.78, "neighbours": 4, "spins": "parallel", "J_meV": 0.03}]}, "structure": {"cell": {"a": 12.302, "b": 5.689, "c": 7.354, "beta": 105.55}, "sites": [["Ba", "2a", -0.0007, 0, 0.0002], ["Sr", "2a", 0.1497, 0, 0.5273], ["Sr", "2a", 0.2972, 0, 0.0517], ["Y", "2a", 0.4593, 0, 0.6548], ["Y", "2a", 0.8387, 0, 0.4004], ["Cu", "2a", 0.5621, 0, 0.3276], ["Cu", "2a", 0.7362, 0, 0.7272], ["Pt", "2a", 0.648, 0, 0.0281], ["O", "2a", 0.4772, 0, 0.9825], ["O", "2a", 0.8149, 0, 0.0724], ["O", "4b", 0.1323, 0.2699, 0.8114], ["O", "4b", 0.1697, 0.2703, 0.2459], ["O", "4b", 0.3245, 0.2634, 0.6462], ["O", "4b", 0.4739, 0.2362, 0.4076]], "relaxed_in": "r²SCAN+U (U = 3 eV on Cu)", "starting_structure": "a calculated one from the Materials Project"}, "ground_state": {"method": "r²SCAN+U", "program": "dft", "energy_above_hull_meV_per_atom": 14, "magnetic_order": "ferrimagnetic"}, "notes_on_the_results": {"notes": ["They are fitted to E = −Σ J e·e over pairs of unit vectors, so a positive J favours parallel spins. There are 11 couplings, out to 7.4 Å, which take in those of longer bonds. Of the couplings, 4 are too small to tell from none, and taken as none. The fit misses the energies by 0.01 meV per spin, where those energies span 2.8 meV per spin. One of the orders lies 0.10 meV per spin below the calculated order.", "All of one atom's couplings add up to: Cu1 +2.03, Cu2 +2.49 meV. In such a sum each counts as positive where it favours this order. In the model, parallel spins lie 2.7 meV per spin above this order, with the structure held.", "Cooled in UppASD, the model ends in a spiral or canted state, 0.18 meV per spin below this order. That gain is 13.9% of the cooled state's energy. In that state the Cu1–Cu1 pairs at 5.69 Å that are parallel in this order have a mean cosine of −0.71, and the Cu1–Cu2 pairs at 6.25 Å that are opposed in this order have a mean cosine of −0.38.", "In a classical Monte Carlo (UppASD) the cooled state orders at 4.8 K, against 10 K in mean field. Since that state isn't the collinear order that was calculated, neither of its temperatures is given as a value.", "The remaining notes are on the crystal's structure and ground state.", "Its opposed Cu moments are equal, as in an antiferromagnet, and it counts as ferrimagnetic only because no symmetry relates their sites."]}, "run_times": {"this_property": ["r²SCAN+U single point, 2 runs (18 atoms, 36 k-points, spin-polarised): 31 s each on 4 vCPUs (AMD EPYC).", "r²SCAN+U single point, 19 runs (36 atoms, spin-polarised): from 24 s (18 k-points) to 97 s (24 k-points) on 16 vCPUs (AMD EPYC), summing to 11 min.", "UppASD, classical Heisenberg Monte Carlo temperature scan with the model's ground state (2 spins and 10 couplings per cell, supercells of some thousands of spins): 28 s on 16 vCPUs (AMD EPYC).", "Together these used 3.2 vCPU-hours."]}}